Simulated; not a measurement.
{"formula": "Sc2VMoO6", "space_group": "R3", "property": "dielectric response", "method": {"name": "r²SCAN+U (U = 1 eV on V and 2.7 eV on Mo) finite displacements for the vibrations and the Born charges, by forces and Berry phases, and HSE06 perturbation theory for the electronic permittivity, at 0 K, in its magnetic order", "program": "our DFT code", "known_error": "In our tests of this method on magnetic insulators in which HSE06 gave a value, most of them with a U, the electronic permittivity was typically 5% from the measured one (12 crystals, whose mean errors reached 10%), and the static one typically 7% (15, many measured at room temperature, whose mean errors reached 21%), but no tested crystal had a moment on a 4d or 5d metal."}, "notes": ["Perturbation theory here doesn't take r²SCAN with spin, so the electronic permittivity is HSE06's, on the same structure.", "The indices and the reflectance, at normal incidence, hold well below the gap and above the vibrations, and the polarisability is by Clausius and Mossotti's relation. A single permittivity is a mean over directions, and the single index and the reflectance follow from the mean electronic permittivity. The principal indices are listed lowest first, and the birefringence is their spread.", "Tensors have x along a and y in the plane of a and b, and a Born tensor is that of the atom at its site's listed position, with a row for each direction of the field. An element's sites are numbered in the structure's order.", "The listed frequencies are harmonic, at Γ and transverse, with each degenerate set given once. Stability away from Γ wasn't calculated.", "The static permittivity is for a cell that keeps its shape, so it leaves out any part from a piezoelectric strain.", "The remaining notes are on the crystal's structure and ground state.", "In r²SCAN+U, our DFT code puts Mo₂O₃, of which our lists have no measured sample, 0.2 eV per Mo below a mixture of Mo and MoO₂, with the metal at its fitted energy. VASP, whose U acts on other orbitals, puts it 0.1 eV above. So the energy of a reaction in which trivalent Mo changes its valence is unsure by a few tenths of an eV per Mo, which can bear on the energy above the hull.", "The gap in r²SCAN+U may be too narrow, but a U on Mo or W can also open a gap in a crystal that is really a metal.", "r²SCAN+U can choose the wrong magnetic order, or give one to a crystal that really has none."], "structure": {"cell": {"a": 5.271, "c": 14.189}, "sites": [["Sc", "3a", 0, 0, 0], ["Sc", "3a", 0, 0, 0.499], ["V", "3a", 0, 0, 0.7058], ["Mo", "3a", 0, 0, 0.2056], ["O", "9b", -0.002, 0.7056, 0.6094], ["O", "9b", 0.033, 0.3512, 0.7732]], "relaxed_in": "r²SCAN+U (U = 1 eV on V and 2.7 eV on Mo)", "starting_structure": "a calculated one from the Alexandria database"}, "values": {"static_permittivity": 15.3, "electronic_permittivity": 5.08, "ionic_permittivity": 10.2, "refractive_index": 2.25, "principal_refractive_indices": [2.234, 2.263, 2.263], "birefringence": 0.029, "reflectance_below_the_gap": 0.148, "electronic_polarisability_Å3_per_formula_unit": 15.7, "static_permittivity_tensor": [[15.4, 0, 0], [0, 15.4, 0], [0, 0, 15.1]], "electronic_permittivity_tensor": [[5.12, 0, 0], [0, 5.12, 0], [0, 0, 4.99]], "born_charges_e": [{"site": "Sc1", "mean": 4.07, "tensor": [[4.21, -0.02, 0], [0.02, 4.21, 0], [0, 0, 3.79]]}, {"site": "Sc2", "mean": 4.02, "tensor": [[4.24, -0.02, 0], [0.02, 4.24, 0], [0, 0, 3.57]]}, {"site": "V", "mean": 3.67, "tensor": [[3.59, 0.28, 0], [-0.28, 3.59, 0], [0, 0, 3.82]]}, {"site": "Mo", "mean": 3.06, "tensor": [[3.09, -0.09, 0], [0.09, 3.09, 0], [0, 0, 2.99]]}, {"site": "O1", "mean": -2.41, "tensor": [[-2.38, 0.19, -0.55], [0.12, -2.54, -0.51], [-0.63, -0.53, -2.3]]}, {"site": "O2", "mean": -2.53, "tensor": [[-2.27, -0.2, 0.44], [-0.03, -2.89, -0.75], [0.57, -0.82, -2.43]]}], "infrared_active_frequencies_cm-1": [200, 241, 260, 263, 283, 316, 334, 365, 376, 381, 424, 439, 469, 477, 503, 550, 593, 649], "permittivity_that_each_adds": [0.09, 0.48, 0.44, 0.14, 1.23, 0.42, 1.5, 0.39, 0.0, 0.14, 0.76, 3.06, 0.43, 0.75, 0.28, 0.12, 0.01, 0.0], "other_optical_frequencies_cm-1": [], "highest_polar_longitudinal_frequency_cm-1": 705}, "ground_state": {"method": "r²SCAN+U", "program": "our DFT code", "energy_above_hull_meV_per_atom": 32, "magnetic_order": "antiferromagnetic"}, "notes_on_the_results": {"notes": ["Of the 10.2 that the ions add to the mean permittivity, 3.06 comes from the vibration at 439 cm⁻¹ (kinetic energy 82% O), 1.50 from that at 334 cm⁻¹ (75% O and 13% Mo) and 1.23 from that at 283 cm⁻¹ (80% O and 16% Sc). The lowest vibration that adds 0.1 or more is at 241 cm⁻¹ (48% Sc and 42% Mo), and adds 0.48. The polar vibrations' mean frequency, weighted by what each adds and taken over inverse squares, is 355 cm⁻¹.", "The lowest optical vibration's kinetic energy is 46% Sc, 31% Mo and 21% V, and the highest one's 100% O.", "For comparison, the crystal was relaxed again and calculated wholly in PBEsol, with a U of 4.38 eV on Mo and 2.4 eV on V. Its volume there is 1.2% smaller. Its gap on the k-mesh is then 1.69 eV. That gives a mean electronic permittivity of 5.75 and a static one of 16.1, with the lowest vibration at 200 cm⁻¹. That relaxation, and any run in PBEsol with phonons or Berry phases, count in this record's times, but not in its values."]}, "run_times": {"this_property": ["Our DFT code, r²SCAN+U finite-difference Γ-point phonons with their ground state (20 atoms, 64 k-points, spin-polarised): 13 min on 16 vCPUs (Intel Xeon).", "Our DFT code, r²SCAN+U single point with Berry-phase polarisation, 21 runs (20 atoms, 6×6×6 k-mesh, spin-polarised): 27 s to 3.3 min each on 16 vCPUs (Intel Xeon), summing to 41 min.", "Our DFT code, HSE06 single point (20 atoms, 25 k-points, spin-polarised): 2.0 min on 16 vCPUs (Intel Xeon).", "Our DFT code, HSE06 DFPT permittivity and Born charges with their ground state (20 atoms, 25 k-points, further k-points of its own for the field's response, spin-polarised): 5.0 min on 32 vCPUs (AMD EPYC).", "Our DFT code, PBEsol+U single point, 4 runs (20 atoms, spin-polarised): from 9 s (32 k-points, light settings) to 17 s (49 k-points) on 4 vCPUs (AMD EPYC), summing to 52 s.", "Our DFT code, PBEsol+U single point (20 atoms, 196 k-points, spin-polarised): 14 s on 16 vCPUs (AMD EPYC).", "Our DFT code, PBEsol+U search for the lowest filling of the orbitals, 2 runs (20 atoms, 16 k-points, spin-polarised, light settings): 6 to 50 s each on 4 vCPUs (AMD EPYC).", "Our DFT code, PBEsol+U relaxation (20 atoms, 49 k-points, spin-polarised, 6 steps): 17 s on 16 vCPUs (AMD EPYC).", "Our DFT code, PBEsol+U single point with band energies, 2 runs (20 atoms, 196 k-points, spin-polarised): 10 s (bands at 23 k-points) and 20 s (bands at 47 k-points) on 16 vCPUs (AMD EPYC).", "Our DFT code, PBEsol+U DFPT Γ-point phonons, permittivity and Born charges with their ground state (20 atoms, 64 k-points, further k-points of its own for the field's response, spin-polarised): 2.3 min on 16 vCPUs (Intel Xeon).", "Together these used 19 vCPU-hours."]}}